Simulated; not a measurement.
{"formula": "AgRhF5", "space_group": "C2/c", "property": "refractive index and optical absorption", "method": {"name": "r²SCAN by independent particles, moved to HSE06's gap, without excitons, local fields, phonons or spin–orbit coupling", "program": "dft", "known_error": "We have no test on magnets, and in our tests on 54 other crystals with direct gaps over 1.2 eV, it missed the refractive index measured below the gap by 3% on average."}, "notes": ["The onsets share the error of HSE06's gap. In our one test on a magnet of a 4d or 5d metal HSE06's gap was about 2 eV wider than the measured one, and in 44 magnetic insulators of 3d metals it missed by 0.7 eV on average.", "Coordinates of k are in the reciprocal axes of the conventional cell.", "The remaining notes are on the crystal's structure and ground state.", "r²SCAN can choose the wrong magnetic order, or give one to a crystal that really has none."], "caution": "Some of these results are doubtful; see the notes after them.", "values": {"refractive_index_at_long_wavelengths": 2.97, "electronic_permittivity": 8.85, "refractive_index_at_589_nm": 1.72, "refractive_index_at_589_nm_by_polarisation": {"nearly perpendicular to the bc plane": 1.25, "along b": 1.75, "at 9° from c": 2.08}, "birefringence_at_long_wavelengths": 1.956, "birefringence_at_589_nm": 0.83, "abbe_number": null, "onset_of_direct_absorption_at_1_per_μm_eV": 0.99, "onset_above_band_gap_eV": 0.02, "onset_of_direct_absorption_at_10_per_μm_eV": 1.03, "direct_absorption_at_589_nm_per_μm": 6.0, "efficiency_of_an_ideal_solar_cell_0.5_μm_thick_by_direct_absorption_percent": 30.8}, "structure": {"cell": {"a": 8.674, "b": 6.708, "c": 7.483, "beta": 112.02}, "sites": [["Ag", "4e", 0, 0.4733, 0.25], ["Rh", "4a", 0, 0, 0], ["F", "4e", 0, 0.0986, 0.25], ["F", "8f", 0.0654, 0.2689, 0.979], ["F", "8f", 0.2249, 0.0834, 0.6255]], "relaxed_in": "r²SCAN", "starting_structure": "a calculated one from the Alexandria database"}, "ground_state": {"method": "r²SCAN", "program": "dft", "energy_above_hull_meV_per_atom": 15, "magnetic_order": "ferromagnetic", "kind_of_order_is_decided_in_this_method": false}, "notes_on_the_results": {"notes": ["Every transition is moved up by 0.77 eV, which makes the least direct gap 0.98 eV, as in HSE06. That is also its band gap.", "The transition across r²SCAN's least direct gap, at the zone-boundary point k = (1, 0, 0), is weak: its Kane energy 2|p|²/m is 0.02 eV, as a mean over polarisations. No transition at that point up to 3.0 eV higher has a mean Kane energy of 1 eV. But absorption is strong just above that gap, so the transition across the least direct gap doesn't describe the edge.", "The polarisations' onsets lie close together: their spread, from where one reaches 1 per μm to where all do, is 0.05 eV.", "Up to 8 eV, the mean ε₂, smoothed by 0.1 eV, has peaks of 26 at 1.1 eV, 2.7 at 2.3 eV, 4.6 at 3.9 eV and 2.0 at 7.0 eV.", "Light of 589 nm lies above the direct gap, so the index there is the real part of a complex one, which we haven't tested and which can change fast with the wavelength. The mean index rises by 0.2708 from 656 to 486 nm, for an Abbe number of 2.7, which doesn't count, since the crystal absorbs at or near those wavelengths.", "Sunlight (AM1.5G) offers 49.6 mA/cm² above the band gap of 0.98 eV, of which a film 500 nm thick on a mirror, with no reflection at its front, absorbs 48.7. With only the radiative loss of a perfect absorber with that gap, a film's efficiency would be 30.8%. That is as uncertain as the absorption near the edge.", "The shift exceeds the gap that it corrects, so the strength of the absorption near the edge is uncertain. Where that absorption is strong, the index is uncertain too, even at long wavelengths. In a magnet one shift for all transitions is crude, and those within an ion's own shell, which colour many such crystals, are missing.", "The remaining notes are on the crystal's structure and ground state.", "Another structure of this formula, one built by analogy with a form of AgCoF₅, in space group C2/c too but with its atoms arranged differently, lies 8 meV per atom below the crystal.", "The magnetic order is undecided, since the lowest states are too close to rank with confidence.", "The gap depends on the order: in r²SCAN and on the same k-points, another state, with opposed spins and no net moment, has a gap that is 0.17 eV wider.", "Without a U, the gap in r²SCAN of a compound with moments on an open d shell can be several times too narrow.", "The ground state leaves out spin–orbit coupling, which is strong on Rh, and can change or remove the moments, and with them the order and any gap."]}, "run_times": {"this_property": ["HSE06 single point with band energies, 2 runs (14 atoms, 45 k-points, spin-polarised): 66 s (bands at 5 k-points) and 75 s (bands at 11 k-points) on 16 vCPUs (AMD EPYC).", "PBEsol+U single point, 2 runs (14 atoms, 16 k-points, spin-polarised): 7 to 12 s each on 4 vCPUs (AMD EPYC).", "PBEsol+U search for the lowest filling of the orbitals (14 atoms, 16 k-points, spin-polarised, light settings): 2.3 min on 4 vCPUs (AMD EPYC).", "HSE06 single point with band energies (14 atoms, 45 k-points, bands at 11 k-points, spin-polarised): 5.0 min on 16 vCPUs (AMD EPYC).", "r²SCAN single point with independent-particle optics, 2 runs (14 atoms, 192 k-points, spin-polarised): 29 s (1 k-point for the optics, 27 empty bands) and 14 min (54 empty bands, k·p interpolation between the k-points) on 16 vCPUs (AMD EPYC).", "Together these used 6.0 vCPU-hours."]}}